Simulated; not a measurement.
{"step": "(CH3)3CNH2* → (CH3)3CNH* + H*", "face": "tetragonal MoSi₂(112)", "about": "Part of a network of reactions for the thermal atomic layer deposition of MoSi2 on itself. The slab was cut from the crystal at rev-vdW-DF2's lattice (a = 3.215, c = 7.867 Å), and is 8.3 Å thick, with its lowest 57% of atoms held and Si outermost. In rev-vdW-DF2 it had the lowest surface energy of 19 endings of 9 low-index faces that aren't polar, each in its smallest cell, at chemical potentials midway between those of the film's equilibria with its two neighbouring solids. In rev-vdW-DF2's tests of this slab with Cl, CO and an adatom, a finer k-mesh than the energies' moved an energy of adsorption by up to 0.02 eV (1.8%), a wider cell (where the site was the same) by 0.03 eV (2.3%), and more held layers by 0.09 eV (7.4%), where the percentages are of those energies' mean size. Its outer atoms shift off their symmetric places, in patterns that lie within 0.02 eV a cell of one another. The film is taken to be this form of the crystal, though it may grow in another, or be amorphous.", "method": "Plane-wave PAW DFT in our DFT code. rev-vdW-DF2 made the structures and vibrations, from starts that learned potentials proposed, and r²SCAN+rVV10, optB88-vdW and RPBE are single points on those structures. optB88-vdW is close kin to rev-vdW-DF2, so their agreement shows little, and RPBE has no dispersion, so it binds large fragments too weakly. A star marks what is adsorbed. Each fragment is alone in its cell on a clean face, where a film that grows is crowded and rough. Energies are electronic, with no zero-point energy unless they say so. The slab is Mo24Si60, with its lowest 48 atoms held, in a cell of 1.24 nm² by 27.5 Å, with a dipole correction. Its k-mesh is 2×2 shifted for structures and 3×3 for energies, which are extrapolated from a Gaussian smearing of 0.2 eV. Each energy had a search for lower electronic states. rev-vdW-DF2's also tested for a magnet, and the other methods have spin only where it found one. Wavenumbers are with the slab held still, so by the reduced mass the stretch of a bond to one of its atoms is too low, by up to about half where that atom is much the lighter. Reactants and products are each at their lowest found, and apart, from runs that aren't among those timed here. Free molecules and solids were relaxed in rev-vdW-DF2 too, in cells and meshes of their own, and each method has one cutoff for them and the slab. Atoms count as bonded within 1.22 times the sum of their covalent radii plus 0.1 Å, and hollows of different stacking aren't told apart.", "search": "The learned potential PET-MAD began 18 scans and 40 guesses with the bonds half made, and refined the lowest, which it also tried at 24 other places. Another learned potential climbed from 32 copies of the lowest tops. DFT tried 4 of the lowest paths, and a lower one may exist. Moves between sites and conformers are taken to be faster than the step. One calculator jumped between all these structures, which is the likely cause of any warning on its trajectory's energy.", "known_errors": ["Against 15 barriers of small molecules on Ru, Rh, Ir and NiAl, derived from measurements (three are those of functionals that match molecular beams, one of them RPBE), the mean absolute error was 0.41 eV (46% of the mean size) in rev-vdW-DF2, 0.50 (55%) in r²SCAN+rVV10, 0.35 (39%) in optB88-vdW and 0.16 (18%) in RPBE. On average rev-vdW-DF2 put the 7 from the gas 0.56 eV (77%) too low, the 5 splittings on the surface 0.29 eV (31%) too low and the 3 recombinations 0.28 eV (22%) too high. In rev-vdW-DF2, 29 differences between them of over 0.2 eV (0.87 on average) were 58% off, and 86% had the right sign. So rev-vdW-DF2 missed our pass mark (0.2 eV and 25%, with differences under 50% off and 85% right in sign). RPBE met it. Trends between faces are barely tested. No measured case had a halogen, a precursor or a large ligand, or was on Mo or a silicide.", "A random 162 steps were searched again on PET-MAD alone, about three times as hard and from another seed. In rev-vdW-DF2 its top was over 0.1 eV lower (about 14% of a typical barrier) in 24, and that much higher in 11. Only 10 of the lower ones were converged saddles that lead to the products, and those were at most 0.5 eV lower.", "As a test of the program alone, VASP made r²SCAN+rVV10 single points on the same structures for 1099 steps of smaller fragments without spin. Its barriers differed from our DFT code's by a mean 0.004 eV (0.6% of their mean size), and by at most 0.03."], "outcome": "The top is a saddle that was converged on DFT's forces, with a negative curvature along its mode. DFT relaxations from its two sides gave the structures before and after it. Those could stop at 0.05 eV/Å, so either may be a shelf and no true minimum.", "top_above_the_reactants_eV": {"rev-vdW-DF2": 1.01, "r²SCAN+rVV10": 1.1, "optB88-vdW": 1.01, "RPBE": 1.08, "range": "0.09 eV, 9% of their mean size (0.09 eV without RPBE)"}, "top_above_the_free_molecule_eV": {"rev-vdW-DF2": -0.36, "r²SCAN+rVV10": -0.41, "optB88-vdW": -0.4, "RPBE": 0.53, "range": "0.94 eV, 221% of their mean size (0.05 eV without RPBE)", "signs": "differ, but only by RPBE's"}, "reaction_energy_eV": {"rev-vdW-DF2": -0.36, "r²SCAN+rVV10": -0.4, "optB88-vdW": -0.45, "RPBE": -0.4, "range": "0.09 eV, 22% of their mean size (0.09 eV without RPBE)", "signs": "agree"}, "rates": {"about": "By transition-state theory, at kT/h over the highest in free energy of the top and the two sides, with no tunnelling, diffusion or count of equivalent paths. Where two fragments meet, a constant is per site, and is to be multiplied by both coverages. The adsorbate's atoms vibrate harmonically on a rigid slab, with imaginary modes and those under 50 cm⁻¹ raised to that, which understates the entropy of what is loosely bound.", "°C": [200, 300, 400], "forward": {"rev-vdW-DF2_zero_point_change_to_the_top_eV": -0.22, "rev-vdW-DF2_prefactor_over_the_top_at_300_°C_per_s": "5.4e+12", "log10_rate_constant_per_s": {"rev-vdW-DF2": [4.3, 5.8, 6.9], "r²SCAN+rVV10": [3.3, 5.0, 6.2], "optB88-vdW": [4.3, 5.8, 6.9], "RPBE": [3.6, 5.2, 6.4], "range": [1.0, 0.8, 0.7], "range_without_RPBE": [1.0, 0.8, 0.7]}}, "backward": {"rev-vdW-DF2_zero_point_change_to_the_top_eV": -0.06, "rev-vdW-DF2_prefactor_over_the_top_at_300_°C_per_s": "5.1e+12", "log10_rate_constant_per_s": {"rev-vdW-DF2": [-1.2, 1.2, 3.0], "r²SCAN+rVV10": [-2.6, 0.1, 2.0], "optB88-vdW": [-2.1, 0.5, 2.3], "RPBE": [-2.4, 0.3, 2.1], "range": [1.4, 1.1, 1.0], "range_without_RPBE": [1.4, 1.1, 1.0]}}, "from_the_gas": {"about": "Of an ideal gas that is trapped at every collision, and then either leaves or takes this step, on 15 sites a nm².", "collisions_per_site_and_s_at_10_Pa": [9400.0, 8600.0, 7900.0], "log10_chance_per_collision": {"rev-vdW-DF2": [-0.1, -0.4, -0.8], "r²SCAN+rVV10": [0.0, -0.2, -0.5], "optB88-vdW": [0.0, -0.2, -0.5], "RPBE": [-8.9, -8.0, -7.4], "range": [8.9, 7.8, 6.9], "range_without_RPBE": [0.1, 0.2, 0.3]}}}, "in_rev-vdW-DF2": {"apart": {"(CH3)3CNH2*": "N to 1 Si", "(CH3)3CNH*": "N to 1 Si", "H*": "H to 1 Si"}, "along_the_path": {"before": {"eV_against_the_top_on_the_structures_mesh": -1.02, "parting_N14–H15_Å": 1.03, "bonded": "N to 1 Si"}, "top": {"eV_against_the_top_on_the_structures_mesh": 0.0, "parting_N14–H15_Å": 1.54, "bonded": "N to 1 Si; H to 1 Si"}, "after": {"eV_against_the_top_on_the_structures_mesh": -0.79, "parting_N14–H15_Å": 3.13, "bonded": "N to 1 Si; H to 2 Si"}}, "at_the_top": {"bonds_to_the_slab_Å": {"N14–Si(s)": [1.83], "H15–Si(s)": [1.71]}, "own_bonds_Å": {"C1–C5": 1.53, "C5–C6": 1.54, "C5–C10": 1.53, "C5–N14": 1.49}, "bader_charge_e": -0.65, "bader_charges_e": {"C1": 0.01, "C5": 0.34, "C6": 0.01, "C10": 0.02, "N14": -1.31}, "work_function_eV": {"clean": 4.58, "with_it": 3.94}, "largest_move_of_a_slab_atom_Å": 0.41, "wavenumbers_cm-1": "1047i 36 47 63 142 169 220 242 280 286 338 370 442 451 589 649 757 895 902 913 925 933 1009 1017 1033 1168 1182 1209 1321 1346 1348 1377 1421 1427 1431 1446 1452 1460 2926 2933 2937 2992 3000 3005 3007 3017 3020 3327", "structure_Å": "C1 0.00 0.00 2.84; H2 -0.98 0.47 2.67; H3 0.44 0.42 3.76; H4 0.66 0.25 2.00; C5 -0.14 -1.52 2.98; C6 1.23 -2.17 3.17; H7 1.13 -3.27 3.26; H8 1.89 -1.95 2.32; H9 1.71 -1.80 4.09; C10 -1.07 -1.86 4.15; H11 -2.06 -1.40 4.00; H12 -1.20 -2.95 4.25; H13 -0.66 -1.47 5.09; N14 -0.78 -2.06 1.74; H15 -1.88 -1.30 0.97; H16 -1.34 -2.90 1.96; Si(s) -0.03 -2.26 0.09; Si(s) -2.85 -1.28 -0.44"}}, "notes": ["No barrier was sought between the gas and its adsorbed state."], "run_times": ["a search for a fragment's poses with the learned potential PET-MAD (100 atoms): 714 s on 16 vCPUs (AMD EPYC).", "a search for a step's saddles with the learned potential PET-MAD (100 atoms): 858 s on 16 vCPUs (AMD EPYC).", "rev-vdW-DF2 search for a saddle and its ends in our DFT code, with the learned potential PET-MAD choosing the steps, 2 runs (100 atoms): 508 to 1,046 s each on 16 vCPUs (AMD EPYC).", "rev-vdW-DF2 relaxation of a slab in our DFT code (84 atoms): 23 s on 16 vCPUs (AMD EPYC).", "rev-vdW-DF2 single point on a slab in our DFT code, with a search for lower electronic states, 3 runs (84 to 100 atoms): 18 to 333 s each on 16 vCPUs (AMD EPYC, Intel Xeon).", "r²SCAN+rVV10 single point on a slab in our DFT code, with a search for lower electronic states, 2 runs (84 to 100 atoms): 123 to 128 s each on 16 vCPUs (AMD EPYC).", "optB88-vdW single point on a slab in our DFT code, with a search for lower electronic states, 2 runs (84 to 100 atoms): 34 to 80 s each on 16 vCPUs (AMD EPYC).", "RPBE single point on a slab in our DFT code, with a search for lower electronic states, 2 runs (84 to 100 atoms): 23 to 34 s each on 16 vCPUs (AMD EPYC).", "searches for saddles and their ends with a learned potential, and not DFT (100 atoms): 19 s on one shared H100.", "rev-vdW-DF2 force constants of an adsorbate by finite differences in our DFT code, 3 runs (100 atoms): 393 to 922 s each on 16 vCPUs (AMD EPYC, Intel Xeon)."]}